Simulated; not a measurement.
{"material": "CoSn₂ on SiGe(001)", "family": "metallic compounds on silicon and germanium", "design": {"semiconductor": "SiGe", "face": "(001)", "contact": "CoSn2"}, "name": "CoSn₂ on SiGe(001)", "semiconductor": "SiGe", "semiconductor_face": "(001)", "contact": "CoSn2", "contact_structure": "relaxed from COD 1524261", "contact_space_group": "I4/mcm", "spin": "none, so any magnetic order is left out", "terminating_element": null, "segregated_element": null, "method": "Periodic cells of alternating semiconductor and contact, each with two interfaces and its own orientation of the contact, which takes the strain. The learned potential PET-MAD chose each cell's endings and arrangement. Our DFT code then relaxed all but the semiconductor's middle in r²SCAN (PAW, 480 eV). A barrier joins r²SCAN's Fermi level to the bulk's HSE06 band edges through the electrostatic potential in that middle, with spin–orbit coupling in the valence edge. It and the interface energy are means of the cell's two interfaces. The interface energy is against the bulk semiconductor and the strained contact, whose strain energy is the learned potential's, at the chemical potentials given, which are in the middle of any range that is left free, and against the pure element for any added atoms. That with no reservoir has each cell at the potentials that favour it least, of those that the two crystals allow. A relaxation has settled once its forces are under 0.12 eV/Å and the next step promises under 0.03 eV, or once they are under 0.35 eV/Å and two steps have gained under 0.03 eV.", "check_against_measurements": {"summary": "This method failed its comparison with measurements on such contacts. Against published barriers of 12 compound contacts on Si and Ge, half of them sputtered nitrides and most with one reading, it was 0.30 eV off (root mean square). The difference between two contacts was 0.36 eV off, which is worse than the 0.26 eV of predicting none, and had the right sign in only 7 of 18 pairs that differ by 0.2 eV or more. Three of the nitrides, including the worst miss, had an amorphous layer at the interface, which the calculation lacks, but it fails without them too. SiGe and interface energies are unchecked. So these values are this method's, and aren't known to be a real contact's.", "properties": {}}, "notes": ["every interface is clean and at 0 K; the search lets the outer 3 to 4 Å of each crystal mix, which for a reactive metal can take up most or all of the contact, as that may be only 11 Å thick", "the search is short and can miss the lowest arrangement, and the barriers have no image lowering or band bending", "the k-mesh is shifted to leave out the zone's centre, so states at a band's very edge aren't sampled; a negative barrier means that the Fermi level lies in the band, and its size is rough", "VASP supplied the band edges' small steps from the k-mesh to the true extrema, and the spin–orbit shift", "SiGe is an ordered crystal, which stands for the alloy with equal parts"], "caution": "Some of these results are doubtful; see the notes after them.", "electron_barrier_eV": 0.79, "hole_barrier_eV": 0.24, "hse06_band_gap_eV": 1.03, "interface_energy_J_per_m2": 0.76, "interface_energy_with_no_reservoir_J_per_m2": 0.77, "values_are": "means over the cells", "cells_without_a_result": 0, "barrier_standard_error_eV": 0.11, "barrier_standard_error_is": "from these cells' scatter", "chemical_potentials_against_the_elements_eV": {"Si": 0.01, "Ge": 0.01, "Co": 0.03, "Sn": 0.03}, "cells": [{"contact_face": "(110)", "contact_strains_percent": [3.5, 2.1], "area_angstrom2": 76.9, "formula": "Co28Ge45Si48Sn36", "electron_barrier_eV": 0.62, "hole_barrier_eV": 0.41, "interface_energy_J_per_m2": 0.94, "rough_electron_barriers_at_the_semiconductors_upper_and_lower_faces_from_the_field_in_its_middle_eV": [0.67, 0.57], "depth_of_the_deepest_atom_whose_bonding_differs_from_the_bulks_angstrom": 4.1, "k_mesh": [6, 2, 1], "largest_force_eV_per_angstrom": 0.097, "relaxation_settled": true, "thickest_mixed_layer_angstrom": 2.0, "contact_atoms": 64, "contact_atoms_over_3.6_angstrom_from_the_semiconductors": 35, "structure_from_the_learned_potential": {"lattice_angstrom": [[3.921, 3.921, 0.0], [-11.762, 7.841, 0.0], [5.216, -2.226, 39.616]], "species": ["Sn", "Sn", "Sn", "Sn", "Sn", "Sn", "Sn", "Sn", "Sn", "Co", "Co", "Co", "Co", "Si", "Ge", "Co", "Si", "Co", "Ge", "Ge", "Si", "Co", "Ge", "Ge", "Co", "Si", "Si", "Si", "Si", "Si", "Ge", "Ge", "Ge", "Ge", "Ge", "Si", "Si", "Si", "Si", "Si", "Ge", "Ge", "Ge", "Ge", "Ge", "Si", "Si", "Si", "Si", "Si", "Ge", "Ge", "Ge", "Ge", "Ge", "Si", "Si", "Si", "Si", "Si", "Ge", "Ge", "Ge", "Ge", "Ge", "Si", "Si", "Si", "Si", "Si", "Ge", "Ge", "Ge", "Ge", "Ge", "Si", "Si", "Si", "Si", "Si", "Ge", "Ge", "Ge", "Ge", "Ge", "Si", "Si", "Si", "Si", "Si", "Ge", "Ge", "Ge", "Ge", "Ge", "Si", "Si", "Si", "Si", "Si", "Ge", "Ge", "Ge", "Ge", "Ge", "Si", "Si", "Si", "Si", "Co", "Si", "Co", "Co", "Co", "Co", "Co", "Sn", "Co", "Co", "Sn", "Sn", "Sn", "Sn", "Sn", "Sn", "Sn", "Sn", "Sn", "Sn", "Sn", "Co", "Co", "Co", "Co", "Co", "Co", "Sn", "Sn", "Sn", "Sn", "Sn", "Sn", "Sn", "Sn", "Sn", "Sn", "Sn", "Sn", "Co", "Co", "Co", "Co", "Co", "Co", "Sn", "Sn", "Sn"], "cartesian_positions_angstrom": [[1.574, 3.921, -14.513], [-3.636, 5.261, -14.494], [-7.982, 9.624, -14.422], [-1.403, 3.116, -14.418], [-6.688, 4.456, -14.324], [-8.836, 6.519, -14.158], [-5.854, 7.34, -12.736], [-0.509, 6.398, -12.691], [0.984, 1.154, -12.595], [-3.122, 6.582, -12.444], [-8.316, 8.339, -12.287], [-0.165, 3.682, -12.193], [-5.399, 4.874, -11.922], [-2.412, 4.483, -11.93], [2.194, 4.211, -11.888], [-5.592, 9.688, -11.528], [-3.728, 8.432, -11.194], [-2.226, 2.396, -11.144], [-8.012, 10.313, -10.954], [-7.924, 7.134, -10.405], [0.009, 2.417, -10.288], [-10.122, 7.96, -10.192], [-3.839, 6.037, -10.299], [-0.045, 5.065, -10.161], [-5.689, 7.611, -9.935], [-6.051, 5.377, -9.627], [-6.018, 9.794, -9.261], [-9.668, 9.925, -9.14], [-1.912, 1.979, -8.946], [-1.969, 5.721, -8.876], [-9.82, 7.858, -7.722], [-5.872, 3.899, -7.703], [2.019, 3.912, -7.595], [-5.865, 7.882, -7.669], [-2.015, 3.842, -7.471], [0.049, -0.001, -6.236], [-3.908, 7.855, -6.279], [-7.843, 7.839, -6.31], [0.024, 3.911, -6.228], [-3.993, 3.926, -6.206], [0.0, 1.96, -4.852], [-7.841, 5.881, -4.852], [-7.841, 9.802, -4.852], [0.0, 5.881, -4.852], [-3.921, 5.881, -4.852], [-5.881, 9.802, -3.465], [-1.96, 5.881, -3.465], [-5.881, 5.881, -3.465], [1.96, 1.96, -3.465], [-1.96, 1.96, -3.465], [-9.802, 7.841, -2.079], [-5.881, 3.921, -2.079], [-5.881, 7.841, -2.079], [1.96, 3.921, -2.079], [-1.96, 3.921, -2.079], [-3.921, 7.841, -0.693], [0.0, 3.921, -0.693], [-3.921, 3.921, -0.693], [-7.841, 7.841, -0.693], [0.0, 0.0, -0.693], [-7.841, 5.881, 0.693], [0.0, 5.881, 0.693], [-3.921, 5.881, 0.693], [-7.841, 9.802, 0.693], [0.0, 1.96, 0.693], [-1.96, 5.881, 2.079], [1.96, 1.96, 2.079], [-1.96, 1.96, 2.079], [-5.881, 5.881, 2.079], [-5.881, 9.802, 2.079], [-5.881, 3.921, 3.465], [1.96, 3.921, 3.465], [-1.96, 3.921, 3.465], [-5.881, 7.841, 3.465], [-9.802, 7.841, 3.465], [0.0, 3.921, 4.852], [-7.841, 7.841, 4.852], [0.0, 0.0, 4.852], [-3.921, 3.921, 4.852], [-3.921, 7.841, 4.852], [0.01, 5.882, 6.22], [-7.822, 9.793, 6.265], [0.064, 1.95, 6.239], [-3.969, 5.892, 6.235], [-7.887, 5.88, 6.263], [-1.981, 5.946, 7.562], [-1.916, 1.9, 7.566], [-5.938, 5.917, 7.649], [-9.754, 9.742, 7.691], [-5.902, 9.793, 7.728], [-1.943, 3.928, 8.803], [2.072, 3.894, 9.023], [-5.949, 3.957, 9.018], [-5.987, 7.818, 9.133], [-9.779, 7.812, 9.181], [-0.01, 3.919, 10.172], [-3.856, 3.951, 10.199], [-4.003, 7.855, 10.471], [-7.816, 11.696, 10.609], [-7.876, 7.767, 10.701], [0.072, 5.884, 11.452], [0.035, 2.094, 11.674], [-3.869, 5.814, 11.678], [-8.176, 5.713, 12.107], [-7.629, 9.726, 12.18], [-1.801, 6.376, 12.816], [1.872, 2.927, 12.941], [-1.98, 1.969, 12.956], [-5.587, 4.98, 13.076], [-5.979, 9.729, 13.873], [-8.385, 7.43, 14.194], [-3.436, 5.588, 14.213], [0.024, 2.44, 14.28], [-7.384, 5.41, 14.353], [-8.752, 9.603, 14.471], [1.994, 4.398, 14.57], [-5.458, 7.207, 14.69], [-5.137, 3.546, 14.629], [-2.563, 3.15, 14.725], [-11.118, 7.866, 14.828], [-0.61, 4.952, 14.914], [-2.801, 7.387, 16.491], [1.527, 2.938, 16.556], [-4.86, 9.712, 16.571], [-3.716, 4.412, 16.59], [-1.436, 2.038, 16.616], [-7.882, 8.8, 16.709], [-10.972, 7.835, 17.915], [-5.753, 6.63, 17.871], [-0.629, 5.187, 17.948], [0.063, 2.56, 18.692], [-6.332, 9.209, 18.698], [-5.158, 3.932, 18.745], [2.014, 4.528, 18.756], [-8.351, 7.26, 18.732], [-3.198, 5.911, 18.66], [-2.573, 3.244, 19.431], [-9.061, 9.83, 19.435], [-3.783, 8.531, 19.41], [0.479, 4.13, 20.89], [-9.896, 6.81, 20.892], [-4.714, 5.46, 20.887], [-0.343, 1.092, 20.89], [-6.837, 7.642, 20.887], [-1.663, 6.313, 20.898], [-9.031, 9.82, 22.359], [-3.813, 8.477, 22.341], [-2.554, 3.28, 22.395], [2.027, 4.617, 23.013], [-8.364, 7.225, 23.125], [-3.18, 5.851, 23.04], [0.07, 2.62, 23.095], [-6.429, 9.189, 22.985], [-5.124, 3.928, 23.172], [-0.6, 5.243, 23.847], [-11.012, 7.881, 23.861], [-5.767, 6.498, 23.886]]}, "structure_relaxed_in_r2scan": {"lattice_angstrom": [[3.921, 3.921, 0.0], [-11.762, 7.841, 0.0], [5.247, -2.233, 39.598]], "species": ["Sn", "Sn", "Sn", "Sn", "Sn", "Sn", "Sn", "Sn", "Sn", "Co", "Co", "Co", "Co", "Si", "Ge", "Co", "Si", "Co", "Ge", "Ge", "Si", "Co", "Ge", "Ge", "Co", "Si", "Si", "Si", "Si", "Si", "Ge", "Ge", "Ge", "Ge", "Ge", "Si", "Si", "Si", "Si", "Si", "Ge", "Ge", "Ge", "Ge", "Ge", "Si", "Si", "Si", "Si", "Si", "Ge", "Ge", "Ge", "Ge", "Ge", "Si", "Si", "Si", "Si", "Si", "Ge", "Ge", "Ge", "Ge", "Ge", "Si", "Si", "Si", "Si", "Si", "Ge", "Ge", "Ge", "Ge", "Ge", "Si", "Si", "Si", "Si", "Si", "Ge", "Ge", "Ge", "Ge", "Ge", "Si", "Si", "Si", "Si", "Si", "Ge", "Ge", "Ge", "Ge", "Ge", "Si", "Si", "Si", "Si", "Si", "Ge", "Ge", "Ge", "Ge", "Ge", "Si", "Si", "Si", "Si", "Co", "Si", "Co", "Co", "Co", "Co", "Co", "Sn", "Co", "Co", "Sn", "Sn", "Sn", "Sn", "Sn", "Sn", "Sn", "Sn", "Sn", "Sn", "Sn", "Co", "Co", "Co", "Co", "Co", "Co", "Sn", "Sn", "Sn", "Sn", "Sn", "Sn", "Sn", "Sn", "Sn", "Sn", "Sn", "Sn", "Co", "Co", "Co", "Co", "Co", "Co", "Sn", "Sn", "Sn"], "cartesian_positions_angstrom": [[1.525, 3.922, -14.501], [-3.678, 5.292, -14.451], [-8.019, 9.598, -14.443], [-1.419, 3.107, -14.365], [-6.723, 4.463, -14.304], [-8.874, 6.519, -14.173], [-5.868, 7.37, -12.717], [-0.523, 6.426, -12.679], [0.966, 1.177, -12.578], [-3.116, 6.587, -12.413], [-8.362, 8.316, -12.322], [-0.094, 3.71, -12.206], [-5.434, 4.884, -11.934], [-2.369, 4.508, -11.889], [2.22, 4.189, -11.898], [-5.595, 9.704, -11.489], [-3.751, 8.428, -11.147], [-2.224, 2.391, -11.229], [-8.002, 10.281, -11.036], [-7.93, 7.169, -10.426], [0.039, 2.482, -10.271], [-10.121, 7.953, -10.121], [-3.869, 6.031, -10.287], [-0.004, 5.056, -10.104], [-5.728, 7.636, -9.886], [-6.062, 5.398, -9.623], [-6.235, 9.787, -9.259], [-9.564, 9.916, -9.139], [-1.885, 2.004, -8.986], [-1.981, 5.731, -8.884], [-9.808, 7.826, -7.7], [-5.854, 3.908, -7.703], [2.023, 3.925, -7.623], [-5.86, 7.942, -7.631], [-2.003, 3.848, -7.482], [0.037, 0.002, -6.231], [-3.885, 7.848, -6.268], [-7.843, 7.83, -6.293], [0.034, 3.908, -6.235], [-3.971, 3.924, -6.204], [0.0, 1.96, -4.852], [-7.841, 5.881, -4.852], [-7.841, 9.802, -4.852], [0.0, 5.881, -4.852], [-3.921, 5.881, -4.852], [-5.881, 9.802, -3.465], [-1.96, 5.881, -3.465], [-5.881, 5.881, -3.465], [1.96, 1.96, -3.465], [-1.96, 1.96, -3.465], [-9.802, 7.841, -2.079], [-5.881, 3.921, -2.079], [-5.881, 7.841, -2.079], [1.96, 3.921, -2.079], [-1.96, 3.921, -2.079], [-3.921, 7.841, -0.693], [0.0, 3.921, -0.693], [-3.921, 3.921, -0.693], [-7.841, 7.841, -0.693], [0.0, 0.0, -0.693], [-7.841, 5.881, 0.693], [0.0, 5.881, 0.693], [-3.921, 5.881, 0.693], [-7.841, 9.802, 0.693], [0.0, 1.96, 0.693], [-1.96, 5.881, 2.079], [1.96, 1.96, 2.079], [-1.96, 1.96, 2.079], [-5.881, 5.881, 2.079], [-5.881, 9.802, 2.079], [-5.881, 3.921, 3.465], [1.96, 3.921, 3.465], [-1.96, 3.921, 3.465], [-5.881, 7.841, 3.465], [-9.802, 7.841, 3.465], [0.0, 3.921, 4.852], [-7.841, 7.841, 4.852], [0.0, 0.0, 4.852], [-3.921, 3.921, 4.852], [-3.921, 7.841, 4.852], [0.008, 5.88, 6.222], [-7.825, 9.793, 6.261], [0.056, 1.952, 6.234], [-3.962, 5.892, 6.233], [-7.882, 5.878, 6.26], [-1.981, 5.942, 7.566], [-1.919, 1.904, 7.564], [-5.928, 5.906, 7.642], [-9.762, 9.75, 7.677], [-5.9, 9.786, 7.715], [-1.952, 3.926, 8.803], [2.062, 3.894, 9.018], [-5.944, 3.956, 9.022], [-5.977, 7.811, 9.119], [-9.774, 7.809, 9.156], [-0.02, 3.924, 10.161], [-3.854, 3.932, 10.204], [-3.996, 7.856, 10.471], [-7.809, 11.684, 10.586], [-7.874, 7.772, 10.683], [0.072, 5.869, 11.474], [0.04, 2.085, 11.65], [-3.868, 5.808, 11.679], [-8.237, 5.731, 12.1], [-7.617, 9.732, 12.176], [-1.801, 6.4, 12.83], [1.827, 2.943, 12.964], [-1.972, 1.952, 12.95], [-5.558, 4.962, 13.088], [-5.984, 9.727, 13.884], [-8.426, 7.456, 14.206], [-3.426, 5.558, 14.207], [-0.007, 2.432, 14.27], [-7.375, 5.474, 14.282], [-8.705, 9.624, 14.413], [1.981, 4.404, 14.582], [-5.444, 7.236, 14.627], [-5.12, 3.553, 14.66], [-2.584, 3.158, 14.688], [-11.119, 7.878, 14.866], [-0.622, 4.946, 14.915], [-2.808, 7.387, 16.499], [1.522, 2.942, 16.552], [-4.856, 9.721, 16.537], [-3.695, 4.414, 16.593], [-1.455, 2.057, 16.609], [-7.866, 8.795, 16.678], [-10.982, 7.839, 17.909], [-5.744, 6.624, 17.864], [-0.629, 5.185, 17.936], [0.067, 2.561, 18.689], [-6.33, 9.202, 18.685], [-5.182, 3.978, 18.731], [2.018, 4.527, 18.747], [-8.366, 7.258, 18.734], [-3.177, 5.909, 18.669], [-2.566, 3.249, 19.415], [-9.076, 9.825, 19.408], [-3.789, 8.547, 19.384], [0.491, 4.123, 20.884], [-9.902, 6.816, 20.886], [-4.706, 5.464, 20.874], [-0.342, 1.097, 20.888], [-6.855, 7.657, 20.883], [-1.664, 6.325, 20.88], [-9.044, 9.821, 22.381], [-3.818, 8.485, 22.325], [-2.539, 3.286, 22.392], [2.0, 4.638, 23.015], [-8.336, 7.2, 23.153], [-3.186, 5.839, 23.015], [0.095, 2.596, 23.106], [-6.452, 9.225, 22.957], [-5.143, 3.942, 23.148], [-0.592, 5.241, 23.815], [-11.018, 7.884, 23.869], [-5.761, 6.522, 23.846]]}}, {"contact_face": "(001)", "contact_strains_percent": [-1.7, -1.8], "area_angstrom2": 76.9, "formula": "Co22Ge50Si45Sn48", "electron_barrier_eV": 1.0, "hole_barrier_eV": 0.04, "interface_energy_J_per_m2": 0.66, "rough_electron_barriers_at_the_semiconductors_upper_and_lower_faces_from_the_field_in_its_middle_eV": [1.05, 0.95], "k_mesh": [4, 4, 1], "largest_force_eV_per_angstrom": 0.052, "relaxation_settled": true, "thickest_mixed_layer_angstrom": 0.4, "contact_atoms": 70, "contact_atoms_over_3.6_angstrom_from_the_semiconductors": 52, "structure_from_the_learned_potential": {"lattice_angstrom": [[3.921, 7.841, 0.0], [-7.841, 3.921, 0.0], [-3.312, -1.448, 43.923]], "species": ["Sn", "Sn", "Sn", "Sn", "Sn", "Sn", "Sn", "Sn", "Co", "Co", "Co", "Co", "Sn", "Sn", "Sn", "Sn", "Sn", "Sn", "Sn", "Sn", "Ge", "Co", "Ge", "Ge", "Ge", "Ge", "Si", "Si", "Si", "Si", "Si", "Ge", "Ge", "Ge", "Ge", "Ge", "Si", "Si", "Si", "Si", "Si", "Ge", "Ge", "Ge", "Ge", "Ge", "Si", "Si", "Si", "Si", "Si", "Ge", "Ge", "Ge", "Ge", "Ge", "Si", "Si", "Si", "Si", "Si", "Ge", "Ge", "Ge", "Ge", "Ge", "Si", "Si", "Si", "Si", "Si", "Ge", "Ge", "Ge", "Ge", "Ge", "Si", "Si", "Si", "Si", "Si", "Ge", "Ge", "Ge", "Ge", "Ge", "Si", "Si", "Si", "Si", "Si", "Ge", "Ge", "Ge", "Ge", "Ge", "Si", "Si", "Si", "Si", "Si", "Ge", "Ge", "Ge", "Ge", "Ge", "Si", "Si", "Si", "Si", "Si", "Ge", "Ge", "Ge", "Ge", "Co", "Ge", "Sn", "Sn", "Sn", "Sn", "Sn", "Sn", "Sn", "Sn", "Co", "Co", "Co", "Co", "Sn", "Sn", "Sn", "Sn", "Sn", "Sn", "Sn", "Sn", "Co", "Co", "Co", "Co", "Sn", "Sn", "Sn", "Sn", "Sn", "Sn", "Sn", "Sn", "Co", "Co", "Co", "Co", "Sn", "Sn", "Sn", "Sn", "Sn", "Sn", "Sn", "Sn", "Co", "Co", "Co", "Co"], "cartesian_positions_angstrom": [[-0.683, 1.745, -18.634], [-5.261, 5.599, -18.584], [-0.676, 5.008, -18.528], [0.648, 7.576, -18.524], [-5.208, 8.917, -18.513], [-3.27, 2.995, -18.483], [-2.628, 7.588, -18.476], [-2.599, 10.862, -18.442], [0.972, 3.424, -17.3], [2.952, 7.302, -17.207], [-0.972, 9.174, -17.197], [-2.973, 5.233, -17.19], [-4.739, 6.557, -15.86], [0.018, 1.489, -15.812], [1.093, 8.328, -15.594], [-1.208, 4.247, -15.545], [-4.194, 3.341, -15.522], [1.668, 5.322, -15.525], [-3.143, 10.122, -15.508], [-1.825, 7.29, -15.474], [-6.054, 5.426, -13.782], [-5.818, 3.24, -13.366], [1.913, 3.904, -13.078], [1.974, 8.585, -13.013], [-1.938, 8.674, -13.004], [-1.944, 3.315, -12.99], [-7.604, 3.838, -12.05], [-4.133, 3.771, -11.957], [-3.892, 7.895, -11.8], [0.004, 7.974, -11.748], [-0.015, 3.899, -11.683], [-3.914, 5.808, -10.554], [0.083, 1.845, -10.437], [-0.03, 5.942, -10.427], [-3.981, 9.859, -10.424], [-3.922, 2.011, -10.296], [-2.007, 5.88, -9.072], [-5.819, 5.863, -9.051], [-1.899, 1.944, -9.024], [1.929, 5.913, -9.02], [-2.013, 9.825, -9.008], [-5.876, 7.84, -7.661], [-1.996, 7.837, -7.65], [-1.93, 3.925, -7.653], [-5.87, 3.931, -7.617], [1.953, 7.848, -7.608], [-0.025, 7.842, -6.248], [-3.899, 3.917, -6.249], [-3.934, 7.842, -6.243], [0.004, 0.005, -6.235], [0.013, 3.924, -6.249], [-3.921, 1.96, -4.852], [-3.921, 5.881, -4.852], [-3.921, 9.802, -4.852], [0.0, 1.96, -4.852], [0.0, 5.881, -4.852], [1.96, 5.881, -3.465], [-1.96, 1.96, -3.465], [-1.96, 5.881, -3.465], [-1.96, 9.802, -3.465], [-5.881, 5.881, -3.465], [1.96, 7.841, -2.079], [-1.96, 3.921, -2.079], [-1.96, 7.841, -2.079], [-5.881, 3.921, -2.079], [1.96, 3.921, -2.079], [-3.921, 7.841, -0.693], [0.0, 0.0, -0.693], [0.0, 3.921, -0.693], [0.0, 7.841, -0.693], [-3.921, 3.921, -0.693], [-3.921, 9.802, 0.693], [0.0, 1.96, 0.693], [0.0, 5.881, 0.693], [-3.921, 1.96, 0.693], [-3.921, 5.881, 0.693], [-1.96, 5.881, 2.079], [-1.96, 9.802, 2.079], [-5.881, 5.881, 2.079], [1.96, 5.881, 2.079], [-1.96, 1.96, 2.079], [-1.96, 7.841, 3.465], [-5.881, 3.921, 3.465], [1.96, 3.921, 3.465], [1.96, 7.841, 3.465], [-1.96, 3.921, 3.465], [0.0, 3.921, 4.852], [0.0, 7.841, 4.852], [-3.921, 3.921, 4.852], [-3.921, 7.841, 4.852], [0.0, 0.0, 4.852], [-0.006, 5.885, 6.231], [-3.921, 1.973, 6.257], [-3.915, 5.882, 6.259], [-3.913, 9.781, 6.252], [-0.004, 1.957, 6.228], [1.947, 5.833, 7.615], [-5.903, 5.845, 7.628], [-1.945, 2.011, 7.637], [-1.944, 5.944, 7.654], [-1.957, 9.75, 7.674], [1.924, 7.832, 8.921], [-5.922, 7.782, 9.025], [-5.946, 3.882, 9.033], [-1.843, 4.0, 9.033], [-1.884, 7.844, 9.165], [-3.9, 3.887, 10.273], [3.799, 7.836, 10.383], [-3.973, 7.881, 10.414], [0.155, 7.623, 10.57], [0.092, 4.139, 10.634], [-3.321, 1.975, 11.584], [-0.713, 1.98, 11.644], [-3.891, 5.817, 11.649], [-4.739, 9.824, 11.67], [0.701, 5.917, 11.949], [-1.522, 5.663, 12.29], [-3.323, 9.762, 14.072], [-5.189, 5.804, 14.103], [-4.234, 2.661, 14.12], [1.443, 4.639, 14.145], [0.698, 7.572, 14.173], [-0.388, 0.998, 14.183], [-1.43, 3.911, 14.409], [-2.242, 7.014, 14.486], [-6.218, 3.877, 15.639], [-4.344, 7.824, 15.764], [-2.334, 1.876, 15.838], [-0.399, 5.83, 16.045], [-3.983, 10.1, 17.036], [-4.61, 5.507, 17.075], [-0.707, 10.073, 17.105], [1.281, 7.453, 17.153], [-0.024, 1.6, 17.116], [1.259, 4.187, 17.159], [-2.048, 4.204, 17.251], [-1.997, 7.505, 17.302], [-6.259, 3.865, 18.455], [-0.368, 5.823, 18.653], [-4.297, 7.789, 18.522], [-2.331, 1.904, 18.537], [-2.682, 9.44, 19.87], [-0.693, 3.53, 19.932], [-5.917, 6.144, 19.867], [-0.045, 8.121, 19.911], [3.229, 8.118, 19.868], [-2.675, 6.146, 19.952], [-3.986, 3.529, 19.878], [1.92, 5.491, 19.91], [-4.294, 7.787, 21.268], [-2.333, 1.907, 21.255], [-6.257, 3.87, 21.248], [-0.375, 5.825, 21.309], [-4.637, 5.507, 22.657], [1.272, 7.452, 22.618], [-3.952, 10.067, 22.652], [-2.01, 4.192, 22.664], [1.272, 4.203, 22.679], [-0.703, 10.092, 22.636], [-2.013, 7.464, 22.659], [-0.041, 1.582, 22.632], [-6.258, 3.871, 24.0], [-0.37, 5.822, 24.006], [-4.293, 7.791, 24.002], [-2.33, 1.9, 23.952]]}, "structure_relaxed_in_r2scan": {"lattice_angstrom": [[3.921, 7.841, 0.0], [-7.841, 3.921, 0.0], [-3.303, -1.44, 43.943]], "species": ["Sn", "Sn", "Sn", "Sn", "Sn", "Sn", "Sn", "Sn", "Co", "Co", "Co", "Co", "Sn", "Sn", "Sn", "Sn", "Sn", "Sn", "Sn", "Sn", "Ge", "Co", "Ge", "Ge", "Ge", "Ge", "Si", "Si", "Si", "Si", "Si", "Ge", "Ge", "Ge", "Ge", "Ge", "Si", "Si", "Si", "Si", "Si", "Ge", "Ge", "Ge", "Ge", "Ge", "Si", "Si", "Si", "Si", "Si", "Ge", "Ge", "Ge", "Ge", "Ge", "Si", "Si", "Si", "Si", "Si", "Ge", "Ge", "Ge", "Ge", "Ge", "Si", "Si", "Si", "Si", "Si", "Ge", "Ge", "Ge", "Ge", "Ge", "Si", "Si", "Si", "Si", "Si", "Ge", "Ge", "Ge", "Ge", "Ge", "Si", "Si", "Si", "Si", "Si", "Ge", "Ge", "Ge", "Ge", "Ge", "Si", "Si", "Si", "Si", "Si", "Ge", "Ge", "Ge", "Ge", "Ge", "Si", "Si", "Si", "Si", "Si", "Ge", "Ge", "Ge", "Ge", "Co", "Ge", "Sn", "Sn", "Sn", "Sn", "Sn", "Sn", "Sn", "Sn", "Co", "Co", "Co", "Co", "Sn", "Sn", "Sn", "Sn", "Sn", "Sn", "Sn", "Sn", "Co", "Co", "Co", "Co", "Sn", "Sn", "Sn", "Sn", "Sn", "Sn", "Sn", "Sn", "Co", "Co", "Co", "Co", "Sn", "Sn", "Sn", "Sn", "Sn", "Sn", "Sn", "Sn", "Co", "Co", "Co", "Co"], "cartesian_positions_angstrom": [[-0.68, 1.74, -18.62], [-5.273, 5.597, -18.581], [-0.695, 5.002, -18.511], [0.65, 7.576, -18.514], [-5.224, 8.917, -18.498], [-3.289, 2.992, -18.475], [-2.623, 7.578, -18.464], [-2.597, 10.846, -18.437], [0.938, 3.437, -17.304], [2.975, 7.295, -17.207], [-0.961, 9.158, -17.186], [-3.001, 5.237, -17.203], [-4.738, 6.6, -15.873], [0.002, 1.502, -15.789], [1.102, 8.293, -15.559], [-1.223, 4.308, -15.488], [-4.179, 3.338, -15.505], [1.652, 5.322, -15.476], [-3.14, 10.11, -15.494], [-1.839, 7.299, -15.437], [-6.042, 5.459, -13.808], [-5.818, 3.258, -13.389], [1.923, 3.912, -13.032], [1.996, 8.577, -12.979], [-1.92, 8.71, -12.943], [-1.959, 3.311, -12.945], [-7.594, 3.825, -12.022], [-4.144, 3.761, -11.93], [-3.872, 7.888, -11.774], [0.02, 7.945, -11.731], [-0.022, 3.913, -11.662], [-3.91, 5.795, -10.544], [0.086, 1.839, -10.439], [-0.024, 5.937, -10.401], [-3.978, 9.86, -10.41], [-3.918, 2.007, -10.288], [-2.002, 5.876, -9.055], [-5.818, 5.868, -9.043], [-1.896, 1.938, -9.016], [1.932, 5.906, -9.0], [-2.009, 9.823, -8.993], [-5.878, 7.836, -7.652], [-1.996, 7.835, -7.644], [-1.931, 3.92, -7.65], [-5.87, 3.934, -7.613], [1.957, 7.846, -7.603], [-0.022, 7.842, -6.247], [-3.899, 3.915, -6.247], [-3.935, 7.842, -6.24], [0.006, 0.004, -6.232], [0.012, 3.923, -6.245], [-3.921, 1.96, -4.852], [-3.921, 5.881, -4.852], [-3.921, 9.802, -4.852], [0.0, 1.96, -4.852], [0.0, 5.881, -4.852], [1.96, 5.881, -3.465], [-1.96, 1.96, -3.465], [-1.96, 5.881, -3.465], [-1.96, 9.802, -3.465], [-5.881, 5.881, -3.465], [1.96, 7.841, -2.079], [-1.96, 3.921, -2.079], [-1.96, 7.841, -2.079], [-5.881, 3.921, -2.079], [1.96, 3.921, -2.079], [-3.921, 7.841, -0.693], [0.0, 0.0, -0.693], [0.0, 3.921, -0.693], [0.0, 7.841, -0.693], [-3.921, 3.921, -0.693], [-3.921, 9.802, 0.693], [0.0, 1.96, 0.693], [0.0, 5.881, 0.693], [-3.921, 1.96, 0.693], [-3.921, 5.881, 0.693], [-1.96, 5.881, 2.079], [-1.96, 9.802, 2.079], [-5.881, 5.881, 2.079], [1.96, 5.881, 2.079], [-1.96, 1.96, 2.079], [-1.96, 7.841, 3.465], [-5.881, 3.921, 3.465], [1.96, 3.921, 3.465], [1.96, 7.841, 3.465], [-1.96, 3.921, 3.465], [0.0, 3.921, 4.852], [0.0, 7.841, 4.852], [-3.921, 3.921, 4.852], [-3.921, 7.841, 4.852], [0.0, 0.0, 4.852], [-0.016, 5.885, 6.223], [-3.925, 1.974, 6.255], [-3.917, 5.882, 6.25], [-3.918, 9.78, 6.244], [-0.006, 1.96, 6.225], [1.939, 5.836, 7.592], [-5.901, 5.845, 7.613], [-1.948, 2.011, 7.626], [-1.953, 5.942, 7.643], [-1.966, 9.753, 7.658], [1.916, 7.833, 8.899], [-5.929, 7.787, 9.0], [-5.957, 3.881, 9.007], [-1.853, 4.006, 9.029], [-1.88, 7.842, 9.15], [-3.931, 3.883, 10.254], [3.804, 7.845, 10.362], [-3.975, 7.887, 10.385], [0.162, 7.604, 10.541], [0.095, 4.167, 10.595], [-3.316, 1.952, 11.53], [-0.731, 2.009, 11.594], [-3.908, 5.818, 11.618], [-4.779, 9.829, 11.611], [0.671, 5.915, 11.984], [-1.57, 5.666, 12.311], [-3.333, 9.776, 14.03], [-5.193, 5.81, 14.08], [-4.254, 2.605, 14.075], [1.462, 4.635, 14.143], [0.704, 7.582, 14.159], [-0.352, 1.045, 14.133], [-1.413, 3.903, 14.397], [-2.215, 7.057, 14.477], [-6.194, 3.886, 15.648], [-4.332, 7.822, 15.768], [-2.323, 1.879, 15.851], [-0.378, 5.829, 16.04], [-3.959, 10.098, 17.02], [-4.603, 5.512, 17.063], [-0.687, 10.08, 17.094], [1.296, 7.458, 17.143], [-0.022, 1.593, 17.112], [1.276, 4.196, 17.155], [-2.035, 4.203, 17.236], [-1.987, 7.497, 17.299], [-6.251, 3.868, 18.487], [-0.36, 5.823, 18.649], [-4.287, 7.785, 18.549], [-2.326, 1.909, 18.565], [-2.692, 9.446, 19.878], [-0.688, 3.532, 19.934], [-5.897, 6.138, 19.876], [-0.036, 8.117, 19.914], [3.235, 8.126, 19.877], [-2.666, 6.143, 19.957], [-3.979, 3.52, 19.887], [1.924, 5.489, 19.916], [-4.293, 7.791, 21.284], [-2.331, 1.91, 21.276], [-6.257, 3.872, 21.263], [-0.361, 5.824, 21.32], [-4.639, 5.514, 22.677], [1.278, 7.453, 22.642], [-3.937, 10.066, 22.676], [-2.002, 4.194, 22.678], [1.278, 4.21, 22.698], [-0.694, 10.094, 22.654], [-2.012, 7.461, 22.667], [-0.038, 1.582, 22.658], [-6.242, 3.869, 24.007], [-0.378, 5.832, 24.018], [-4.294, 7.796, 24.01], [-2.326, 1.899, 23.965]]}}, {"contact_face": "(110)", "contact_strains_percent": [6.9, -1.2], "area_angstrom2": 76.9, "formula": "Co25Ge45Si50Sn39", "electron_barrier_eV": 0.76, "hole_barrier_eV": 0.27, "interface_energy_J_per_m2": 0.68, "k_mesh": [6, 2, 1], "largest_force_eV_per_angstrom": 0.103, "relaxation_settled": true, "thickest_mixed_layer_angstrom": 1.2, "contact_atoms": 64, "contact_atoms_over_3.6_angstrom_from_the_semiconductors": 35, "structure_from_the_learned_potential": {"lattice_angstrom": [[3.921, 3.921, 0.0], [-11.762, 7.841, 0.0], [-0.009, -0.919, 41.029]], "species": ["Sn", "Sn", "Sn", "Sn", "Sn", "Sn", "Sn", "Sn", "Sn", "Co", "Co", "Co", "Co", "Co", "Si", "Ge", "Co", "Si", "Co", "Si", "Ge", "Si", "Ge", "Ge", "Ge", "Si", "Si", "Si", "Si", "Si", "Ge", "Ge", "Ge", "Ge", "Ge", "Si", "Si", "Si", "Si", "Si", "Ge", "Ge", "Ge", "Ge", "Ge", "Si", "Si", "Si", "Si", "Si", "Ge", "Ge", "Ge", "Ge", "Ge", "Si", "Si", "Si", "Si", "Si", "Ge", "Ge", "Ge", "Ge", "Ge", "Si", "Si", "Si", "Si", "Si", "Ge", "Ge", "Ge", "Ge", "Ge", "Si", "Si", "Si", "Si", "Si", "Ge", "Ge", "Ge", "Ge", "Ge", "Si", "Si", "Si", "Si", "Si", "Ge", "Ge", "Ge", "Ge", "Ge", "Si", "Si", "Si", "Si", "Si", "Ge", "Ge", "Ge", "Ge", "Ge", "Si", "Si", "Si", "Co", "Si", "Si", "Sn", "Si", "Sn", "Co", "Sn", "Co", "Co", "Co", "Co", "Sn", "Sn", "Sn", "Sn", "Sn", "Sn", "Sn", "Sn", "Sn", "Sn", "Sn", "Sn", "Co", "Co", "Co", "Co", "Co", "Co", "Sn", "Sn", "Sn", "Sn", "Sn", "Sn", "Sn", "Sn", "Sn", "Sn", "Sn", "Sn", "Co", "Co", "Co", "Co", "Co", "Co", "Sn", "Sn", "Sn"], "cartesian_positions_angstrom": [[0.558, 5.59, -14.926], [-0.419, 2.597, -14.928], [-7.077, 9.083, -14.785], [-5.336, 3.996, -14.761], [-10.111, 8.187, -14.733], [-4.461, 7.116, -14.461], [2.486, 3.068, -13.135], [-8.205, 6.319, -12.962], [-2.095, 4.693, -13.006], [-4.378, 5.364, -12.633], [0.257, 1.51, -12.731], [-6.849, 10.541, -12.654], [-3.996, 2.736, -12.663], [0.291, 4.138, -12.37], [-1.957, 1.781, -12.456], [-1.946, 7.773, -11.898], [-4.242, 7.829, -11.806], [-6.426, 8.446, -11.844], [-6.279, 6.243, -11.31], [-10.467, 8.239, -11.131], [-0.065, 2.599, -10.598], [-3.981, 6.028, -10.526], [-0.054, 5.659, -10.525], [-7.65, 10.087, -10.365], [-8.002, 5.402, -10.067], [-9.779, 9.714, -9.258], [-1.974, 2.01, -9.137], [-2.051, 5.821, -9.121], [-5.843, 5.907, -9.018], [-5.938, 9.805, -8.755], [1.998, 3.903, -7.77], [-1.952, 7.799, -7.7], [-1.999, 3.91, -7.654], [-9.77, 7.935, -7.576], [-5.908, 7.782, -7.522], [-0.024, 0.019, -6.266], [-3.89, 7.832, -6.244], [-7.854, 7.845, -6.18], [0.025, 3.923, -6.308], [-3.94, 3.91, -6.25], [0.0, 1.96, -4.852], [-7.841, 5.881, -4.852], [-7.841, 9.802, -4.852], [0.0, 5.881, -4.852], [-3.921, 5.881, -4.852], [-5.881, 9.802, -3.465], [-1.96, 5.881, -3.465], [-5.881, 5.881, -3.465], [1.96, 1.96, -3.465], [-1.96, 1.96, -3.465], [-9.802, 7.841, -2.079], [-5.881, 3.921, -2.079], [-5.881, 7.841, -2.079], [1.96, 3.921, -2.079], [-1.96, 3.921, -2.079], [-3.921, 7.841, -0.693], [0.0, 3.921, -0.693], [-3.921, 3.921, -0.693], [-7.841, 7.841, -0.693], [0.0, 0.0, -0.693], [-7.841, 5.881, 0.693], [0.0, 5.881, 0.693], [-3.921, 5.881, 0.693], [-7.841, 9.802, 0.693], [0.0, 1.96, 0.693], [-1.96, 5.881, 2.079], [1.96, 1.96, 2.079], [-1.96, 1.96, 2.079], [-5.881, 5.881, 2.079], [-5.881, 9.802, 2.079], [-5.881, 3.921, 3.465], [1.96, 3.921, 3.465], [-1.96, 3.921, 3.465], [-5.881, 7.841, 3.465], [-9.802, 7.841, 3.465], [0.0, 3.921, 4.852], [-7.841, 7.841, 4.852], [0.0, 0.0, 4.852], [-3.921, 3.921, 4.852], [-3.921, 7.841, 4.852], [-0.004, 5.887, 6.239], [-7.816, 9.797, 6.248], [0.01, 1.956, 6.239], [-3.94, 5.878, 6.24], [-7.853, 5.882, 6.254], [-1.98, 5.887, 7.617], [-1.958, 1.977, 7.621], [-9.78, 9.776, 7.621], [-5.896, 5.88, 7.647], [-5.872, 9.79, 7.685], [1.965, 3.911, 8.964], [-1.96, 3.945, 9.012], [-2.014, 7.831, 9.027], [-9.763, 7.847, 9.068], [-5.862, 7.809, 9.086], [-3.958, 3.893, 10.363], [-0.025, 0.058, 10.37], [0.024, 3.913, 10.38], [-7.8, 7.787, 10.51], [-3.914, 7.787, 10.529], [-7.812, 9.873, 11.742], [0.195, 5.896, 11.761], [-0.229, 1.998, 11.793], [-3.935, 5.755, 11.871], [-7.85, 5.81, 11.984], [-1.77, 4.666, 12.981], [1.905, 1.953, 13.027], [-5.95, 10.261, 13.338], [-2.04, 2.423, 13.379], [-5.811, 5.605, 13.489], [1.413, 4.169, 13.985], [-7.411, 7.963, 14.216], [-0.303, 6.26, 14.264], [-3.232, 6.56, 14.55], [-9.835, 8.173, 14.641], [-0.22, 1.577, 14.889], [-0.597, 4.125, 14.921], [-5.312, 4.237, 15.26], [-5.592, 6.864, 15.443], [-6.15, 9.648, 15.526], [-8.668, 10.327, 15.741], [-2.816, 3.871, 15.955], [-7.664, 5.254, 16.044], [0.344, 4.657, 17.354], [-9.774, 7.472, 17.367], [-6.748, 8.187, 17.58], [-4.661, 5.982, 17.651], [-1.726, 6.955, 17.615], [-0.51, 1.609, 17.743], [-9.039, 10.376, 18.805], [-3.791, 9.08, 19.038], [-2.591, 3.821, 18.989], [0.056, 3.212, 19.644], [-6.347, 9.73, 19.728], [-5.152, 4.525, 19.792], [-10.907, 8.366, 19.632], [-5.767, 7.13, 19.862], [-0.653, 5.794, 19.692], [1.924, 5.069, 20.382], [-8.368, 7.775, 20.424], [-3.181, 6.486, 20.525], [-7.564, 10.783, 21.835], [-6.215, 5.621, 22.03], [-1.034, 4.272, 21.87], [1.161, 2.059, 21.802], [-5.34, 8.624, 22.025], [-4.044, 3.42, 21.913], [-8.469, 7.709, 23.388], [-3.141, 6.491, 23.474], [2.042, 5.144, 23.287], [-11.112, 8.381, 23.959], [-5.682, 7.088, 24.352], [-0.528, 5.812, 23.995], [-6.541, 9.709, 24.103], [-5.016, 4.551, 24.147], [0.097, 3.17, 24.017], [-9.137, 10.327, 24.822], [-3.777, 9.078, 25.054], [-2.456, 3.877, 24.878]]}, "structure_relaxed_in_r2scan": {"lattice_angstrom": [[3.921, 3.921, 0.0], [-11.762, 7.841, 0.0], [0.036, -0.893, 41.015]], "species": ["Sn", "Sn", "Sn", "Sn", "Sn", "Sn", "Sn", "Sn", "Sn", "Co", "Co", "Co", "Co", "Co", "Si", "Ge", "Co", "Si", "Co", "Si", "Ge", "Si", "Ge", "Ge", "Ge", "Si", "Si", "Si", "Si", "Si", "Ge", "Ge", "Ge", "Ge", "Ge", "Si", "Si", "Si", "Si", "Si", "Ge", "Ge", "Ge", "Ge", "Ge", "Si", "Si", "Si", "Si", "Si", "Ge", "Ge", "Ge", "Ge", "Ge", "Si", "Si", "Si", "Si", "Si", "Ge", "Ge", "Ge", "Ge", "Ge", "Si", "Si", "Si", "Si", "Si", "Ge", "Ge", "Ge", "Ge", "Ge", "Si", "Si", "Si", "Si", "Si", "Ge", "Ge", "Ge", "Ge", "Ge", "Si", "Si", "Si", "Si", "Si", "Ge", "Ge", "Ge", "Ge", "Ge", "Si", "Si", "Si", "Si", "Si", "Ge", "Ge", "Ge", "Ge", "Ge", "Si", "Si", "Si", "Co", "Si", "Si", "Sn", "Si", "Sn", "Co", "Sn", "Co", "Co", "Co", "Co", "Sn", "Sn", "Sn", "Sn", "Sn", "Sn", "Sn", "Sn", "Sn", "Sn", "Sn", "Sn", "Co", "Co", "Co", "Co", "Co", "Co", "Sn", "Sn", "Sn", "Sn", "Sn", "Sn", "Sn", "Sn", "Sn", "Sn", "Sn", "Sn", "Co", "Co", "Co", "Co", "Co", "Co", "Sn", "Sn", "Sn"], "cartesian_positions_angstrom": [[0.499, 5.594, -14.921], [-0.468, 2.577, -14.929], [-7.087, 9.057, -14.785], [-5.346, 4.021, -14.757], [-10.159, 8.161, -14.753], [-4.405, 7.172, -14.424], [2.451, 3.03, -13.122], [-8.231, 6.337, -12.936], [-2.083, 4.654, -12.915], [-4.354, 5.382, -12.651], [0.259, 1.517, -12.751], [-6.88, 10.502, -12.677], [-3.981, 2.737, -12.662], [0.286, 4.129, -12.298], [-1.956, 1.736, -12.484], [-1.9, 7.774, -11.89], [-4.176, 7.846, -11.809], [-6.389, 8.424, -11.89], [-6.273, 6.247, -11.333], [-10.417, 8.206, -11.207], [-0.047, 2.546, -10.595], [-3.998, 6.063, -10.516], [-0.05, 5.669, -10.511], [-7.631, 10.056, -10.391], [-7.965, 5.386, -10.056], [-9.787, 9.745, -9.238], [-1.977, 2.009, -9.129], [-2.059, 5.812, -9.116], [-5.828, 5.921, -8.995], [-5.921, 9.816, -8.775], [1.999, 3.911, -7.749], [-1.972, 7.794, -7.694], [-2.007, 3.906, -7.64], [-9.779, 7.942, -7.583], [-5.917, 7.802, -7.516], [-0.016, 0.012, -6.254], [-3.902, 7.835, -6.234], [-7.866, 7.848, -6.179], [0.02, 3.925, -6.299], [-3.951, 3.907, -6.242], [0.0, 1.96, -4.852], [-7.841, 5.881, -4.852], [-7.841, 9.802, -4.852], [0.0, 5.881, -4.852], [-3.921, 5.881, -4.852], [-5.881, 9.802, -3.465], [-1.96, 5.881, -3.465], [-5.881, 5.881, -3.465], [1.96, 1.96, -3.465], [-1.96, 1.96, -3.465], [-9.802, 7.841, -2.079], [-5.881, 3.921, -2.079], [-5.881, 7.841, -2.079], [1.96, 3.921, -2.079], [-1.96, 3.921, -2.079], [-3.921, 7.841, -0.693], [0.0, 3.921, -0.693], [-3.921, 3.921, -0.693], [-7.841, 7.841, -0.693], [0.0, 0.0, -0.693], [-7.841, 5.881, 0.693], [0.0, 5.881, 0.693], [-3.921, 5.881, 0.693], [-7.841, 9.802, 0.693], [0.0, 1.96, 0.693], [-1.96, 5.881, 2.079], [1.96, 1.96, 2.079], [-1.96, 1.96, 2.079], [-5.881, 5.881, 2.079], [-5.881, 9.802, 2.079], [-5.881, 3.921, 3.465], [1.96, 3.921, 3.465], [-1.96, 3.921, 3.465], [-5.881, 7.841, 3.465], [-9.802, 7.841, 3.465], [0.0, 3.921, 4.852], [-7.841, 7.841, 4.852], [0.0, 0.0, 4.852], [-3.921, 3.921, 4.852], [-3.921, 7.841, 4.852], [0.004, 5.888, 6.236], [-7.809, 9.796, 6.244], [0.014, 1.956, 6.235], [-3.929, 5.878, 6.238], [-7.848, 5.884, 6.252], [-1.971, 5.894, 7.611], [-1.952, 1.978, 7.612], [-9.773, 9.781, 7.61], [-5.887, 5.885, 7.638], [-5.867, 9.793, 7.679], [1.984, 3.914, 8.95], [-1.947, 3.95, 8.997], [-1.997, 7.843, 9.014], [-9.761, 7.852, 9.054], [-5.851, 7.812, 9.072], [-3.941, 3.911, 10.346], [-0.013, 0.056, 10.368], [0.043, 3.894, 10.351], [-7.798, 7.793, 10.483], [-3.897, 7.796, 10.513], [-7.824, 9.861, 11.74], [0.206, 5.896, 11.714], [-0.236, 1.996, 11.782], [-3.93, 5.772, 11.88], [-7.85, 5.819, 11.968], [-1.741, 4.616, 12.931], [1.91, 1.95, 13.038], [-5.945, 10.257, 13.327], [-2.047, 2.409, 13.34], [-5.818, 5.619, 13.473], [1.393, 4.179, 13.995], [-7.436, 7.961, 14.257], [-0.299, 6.302, 14.147], [-3.217, 6.443, 14.61], [-9.886, 8.152, 14.652], [-0.233, 1.63, 14.877], [-0.649, 4.186, 14.892], [-5.314, 4.183, 15.175], [-5.601, 6.846, 15.456], [-6.13, 9.653, 15.523], [-8.665, 10.36, 15.704], [-2.833, 3.763, 15.964], [-7.65, 5.203, 16.009], [0.318, 4.665, 17.33], [-9.757, 7.482, 17.354], [-6.754, 8.219, 17.58], [-4.683, 6.0, 17.677], [-1.72, 6.966, 17.605], [-0.513, 1.615, 17.737], [-9.028, 10.366, 18.797], [-3.788, 9.077, 19.015], [-2.598, 3.854, 19.022], [0.087, 3.207, 19.644], [-6.33, 9.733, 19.747], [-5.177, 4.522, 19.799], [-10.905, 8.376, 19.622], [-5.773, 7.156, 19.864], [-0.664, 5.794, 19.703], [1.897, 5.073, 20.372], [-8.375, 7.769, 20.408], [-3.182, 6.504, 20.527], [-7.596, 10.78, 21.819], [-6.213, 5.644, 22.022], [-1.026, 4.276, 21.87], [1.157, 2.063, 21.798], [-5.363, 8.632, 22.04], [-4.053, 3.425, 21.902], [-8.518, 7.721, 23.402], [-3.122, 6.498, 23.47], [2.028, 5.145, 23.293], [-11.137, 8.371, 23.94], [-5.573, 7.137, 24.374], [-0.538, 5.842, 23.989], [-6.614, 9.693, 24.084], [-5.011, 4.565, 24.108], [0.108, 3.175, 24.003], [-9.151, 10.356, 24.832], [-3.718, 9.101, 25.037], [-2.439, 3.889, 24.873]]}}], "notes_on_the_results": {"notes": ["at hole barriers under 0.13 eV the Fermi level is inside r²SCAN's own valence band, whose holes may hold the barrier up", "in 1 of its 3 cells the two crystals have mixed, so the interface isn't abrupt: the barrier there is that of the mixed layer found, and not of the contact's own crystal and face, and the interface energy includes the heat of that reaction, as far as this thin cell and short search let it go"]}, "run_times": ["structure search with the learned potential PET-MAD, 5 runs (157 to 176 atoms): 503 to 973 s each on 16 vCPUs (AMD EPYC, Intel Xeon).", "r²SCAN relaxation in our DFT code, 3 runs (157 to 165 atoms): 196 to 370 s each on 16 vCPUs (AMD EPYC, Intel Xeon).", "r²SCAN single point in our DFT code (157 atoms): 861 s on 16 vCPUs (AMD EPYC).", "r²SCAN single point in our DFT code (165 atoms): 195 s on 60 vCPUs (AMD EPYC).", "r²SCAN single point in our DFT code (159 atoms): 325 s on 16 vCPUs (AMD EPYC)."]}